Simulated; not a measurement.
{"formula": "TiAl", "space_group": "P4/mmm", "property": "relaxed structure and ground state", "method": {"name": "SCAN", "program": "VASP 6.6.1", "in_general": "The crystal is relaxed with density functional theory in VASP, a plane-wave PAW code, using SCAN, a meta-GGA functional, with spin. DFT starts from a learned potential's guess (PET-MAD or PET-OMat) where that lies near the starting structure, and from the starting structure too where the guess goes far. A few collinear magnetic orders are tried wherever a moment survives, and the relaxation keeps the starting symmetry unless such an order lowers it. All this is at 0 K, for perfectly ordered crystals, without zero-point energy, spin–orbit coupling, a Hubbard U or long-range dispersion forces. VASP gives the energies, forces and stresses, and our own optimiser moves the atoms and the cell, with the stress corrected for the finite cutoff."}, "values": {"volume_Å3_per_atom": 16.14, "density_g_per_cm3": 3.85, "formation_energy_eV_per_atom": -0.441, "band_gap_eV": 0.0, "magnetic_order": "antiferromagnetic", "net_spin_moment_μB_per_formula_unit": 0.0, "largest_atomic_spin_moment_μB": 0.72}, "structure": {"cell": {"a": 2.802, "c": 4.112}, "sites": [["Ti", "1a", 0, 0, 0], ["Al", "1d", 0.5, 0.5, 0.5]], "relaxed_in": "SCAN", "starting_structure": "a calculated one from the Materials Project", "before_relaxation": {"space_group": "P4/mmm", "cell": {"a": 2.811, "c": 4.066}, "sites": [["Ti", "1a", 0, 0, 0], ["Al", "1d", 0.5, 0.5, 0.5]]}}, "notes_on_the_results": {"notes": ["Relaxed TiAl: space group P4/mmm, 2 atoms in the primitive cell, 16.14 Å³ per atom, 3.85 g/cm³", "Neighbours: Ti has 4 Ti at 2.80 Å and 8 Al at 2.86 Å [cuboctahedron]. Al has 4 Al at 2.80 Å and 8 Ti at 2.86 Å [cuboctahedron].", "Formation energy: −0.441 eV per atom, from ω-Ti (space group P6/mmm, ferrimagnetic in SCAN, unlike the real metal; SCAN puts this form 27 meV per atom lower than hcp Ti) and fcc Al (space group Fm-3m).", "Magnetism: antiferromagnetic, with no net moment. Spins are parallel out to 3.96 Å, and opposed in all of the Ti–Ti pairs at 4.11 Å and in all at 4.98 Å. The spins form alternating (001) layers, 4.1 Å apart. The moments within atomic spheres, whose radii are about 0.4 of each atom's shortest bond and so grow with it, are Ti ±0.72 μB.", "This is the lowest state found from eight collinear starts. On the structure relaxed from parallel spins, rougher runs with fewer k-points give the states these energies in meV per Ti, by the share of Ti–Ti pairs that are opposed: this order (none at 2.81 Å, none at 3.97 Å and all at 4.07 Å), −13.7; half at 2.81 Å, half at 3.97 Å and all at 4.07 Å (0.5 μB on Ti), −10.2; half at 2.81 Å, all at 3.97 Å and none at 4.07 Å, −4.7; all at 2.81 Å, none at 3.97 Å and all at 4.07 Å (0.4 μB on Ti), −4.7; parallel (0.6 μB on Ti), 0. With each relaxed and with the full k-points, this state lies 14.6 meV per Ti below parallel spins. The list leaves out further states, from −1.5 up.", "Band gap (SCAN): none, so it is a metal. The density of states at the Fermi level, averaged over about 0.1 eV, is 0.78 per eV per atom."]}, "run_times": {"this_calculation": ["VASP, SCAN single point, 14 runs (light settings): from 27 s (2 atoms, 1,210 k-points) to 6.2 min (8 atoms, 384 k-points, spin-polarised) on 4 vCPUs, summing to 22 min.", "The learned potential PET-OMat, finite-difference Hessian to precondition DFT's relaxation, 7 runs: from 9 s (2 atoms) to 11 s (4 atoms) on 4 vCPUs (AMD EPYC), summing to 69 s.", "VASP, SCAN relaxation, 2 runs (spin-polarised): 6.2 min (2 atoms, 1,372 k-points, 3 steps) and 8.8 min (4 atoms, 288 k-points, 4 steps) on 4 vCPUs (Intel Xeon).", "VASP, SCAN relaxation, 7 runs (spin-polarised): from 3.5 min (2 atoms, 3,388 k-points, 4 steps) to 37 min (2 atoms, 3,600 k-points, 6 steps) on 16 vCPUs, summing to 1.9 h.", "VASP, SCAN single point with band energies (4 atoms, 1,800 k-points, bands at 168 k-points, spin-polarised): 9.2 min on 16 vCPUs (Intel Xeon).", "Together these used 36 vCPU-hours."]}}